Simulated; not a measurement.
{"formula": "Sr2ZnRhO6", "space_group": "Fm-3m", "property": "effective masses", "method": {"name": "r²SCAN without spin–orbit coupling or phonons, as the bare bands' conductivity masses, averaged over each edge's carriers at 300 K", "program": "The DFT code and BoltzTraP2 26.3.1", "known_error": "We have no test on magnets, whose masses depend strongly on the functional."}, "notes": ["The distance to the next band is the least at one k-point, among the states within 0.1 eV of the edge.", "The masses are averaged over magnetic domains.", "The moments are held in their order, which a real crystal may have lost at 300 K. Another order, even of nearly the same energy, can halve or double a heavy mass.", "The remaining notes are on the crystal's structure and ground state.", "r²SCAN can choose the wrong magnetic order, or give one to a crystal that really has none."], "caution": "Some of these results are doubtful; see the notes after them.", "values": {"electron_mass_mₑ": 1.4, "electron_density_of_states_mass_mₑ": 1.9, "effective_density_of_conduction_states_at_300_K_per_cm3": 6.4e+19, "distance_to_the_next_conduction_band_of_its_spin_eV": 0.39, "hole_mass_mₑ": 1.6, "hole_density_of_states_mass_mₑ": 3.1, "effective_density_of_valence_states_at_300_K_per_cm3": 1.4e+20, "distance_to_the_next_valence_band_of_its_spin_eV": 0.13}, "structure": {"cell": {"a": 7.885}, "sites": [["Sr", "8c", 0.25, 0.25, 0.25], ["Zn", "4a", 0, 0, 0], ["Rh", "4b", 0.5, 0.5, 0.5], ["O", "24e", 0.257, 0, 0]], "relaxed_in": "r²SCAN", "starting_structure": "a calculated one from the Open Quantum Materials Database"}, "ground_state": {"method": "r²SCAN", "program": "dft", "energy_above_hull_meV_per_atom": 0, "magnetic_order": "antiferromagnetic"}, "notes_on_the_results": {"notes": ["The gap of these bands, 0.26 eV, is well under HSE06's, 0.96, but HSE06 can overstate the gaps of such compounds, so either may be the nearer.", "The real crystal may be a metal, without these band edges.", "The magnetic cell is twice as large as the crystal's primitive cell. That folds the bands, so the next band can be the same one, brought from another wavevector.", "The remaining notes are on the crystal's structure and ground state.", "Without a U, the gap in r²SCAN of a compound with moments on an open d shell can be several times too narrow.", "The ground state leaves out spin–orbit coupling, which is strong on Rh, and can change or remove the moments, and with them the order and any gap."]}, "run_times": {"this_property": ["r²SCAN single point with band energies, 5 runs (20 atoms, 150 k-points, spin-polarised): from 13 s (bands at 32 k-points) to 65 s (bands at 320 k-points) on 16 vCPUs (Intel Xeon), summing to 3.0 min.", "BoltzTraP2, band interpolation and Boltzmann transport (20 atoms, 18 bands, 426 irreducible k-points): 9 s on 4 vCPUs (AMD EPYC).", "Together these used 48 vCPU-minutes."]}}